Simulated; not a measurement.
{"formula": "Sc2MoCr", "space_group": "P4mm", "property": "magnetic ordering temperature, exchange couplings and magnons", "method": {"name": "r²SCAN linear response, with a classical Monte Carlo", "program": "The DFT code and UppASD 6.0.2"}, "notes": ["The spins are turned slightly, with all the electrons free to relax, and the energy is mapped on E = −Σ J e·e over pairs of unit vectors, so a positive J favours parallel spins.", "The Curie–Weiss temperature is much rougher than an ordering temperature, and can have the wrong sign where couplings compete.", "A coupling's neighbours are the number of such pairs that an atom of its first site has, on average.", "An element's sites are numbered as they come in the structure.", "The remaining notes are on the crystal's structure and ground state.", "r²SCAN puts the magnetic metals Cr, Fe and Co too low in energy beside many of their compounds, so one that has been made can seem unstable, most of all where that element is among its competing phases.", "r²SCAN can give a metal moments that are too large, or that the real one lacks, and can choose the wrong order."], "structure": {"cell": {"a": 3.149, "c": 7.541}, "sites": [["Sc", "1a", 0, 0, 0], ["Sc", "1b", 0.5, 0.5, 0.3527], ["Mo", "1a", 0, 0, 0.5955], ["Cr", "1b", 0.5, 0.5, 0.7652]], "relaxed_in": "r²SCAN", "starting_structure": "a calculated one from the Alexandria database"}, "values": {"neel_temperature_K": 309, "mean_field_temperature_K": 470, "curie_weiss_temperature_K": 466, "model_keeps_the_order": true, "magnon_bandwidth_meV": 298, "mean_spins_by_hirshfeld_partitioning_μB": {"Cr": 1.5}, "chief_couplings": [{"pair": "Cr–Cr", "distance_Å": 3.15, "neighbours": 4, "spins": "parallel", "J_meV": 23.7}, {"pair": "Cr–Cr", "distance_Å": 4.45, "neighbours": 4, "spins": "parallel", "J_meV": -6.5}, {"pair": "Cr–Cr", "distance_Å": 6.3, "neighbours": 4, "spins": "parallel", "J_meV": 6.7}, {"pair": "Cr–Cr", "distance_Å": 7.04, "neighbours": 8, "spins": "parallel", "J_meV": 2.5}, {"pair": "Cr–Cr", "distance_Å": 7.54, "neighbours": 2, "spins": "opposed", "J_meV": -2.1}, {"pair": "Cr–Cr", "distance_Å": 8.91, "neighbours": 4, "spins": "parallel", "J_meV": 1.4}]}, "ground_state": {"method": "r²SCAN", "program": "dft", "energy_above_hull_meV_per_atom": 184, "magnetic_order": "antiferromagnetic"}, "notes_on_the_results": {"notes": ["In this calculation it is a metal. The moments on Sc1 (0.25 μB), Sc2 (0.20 μB) and Mo (0.69 μB) count as induced, and not as spins. Induced moments are by Hirshfeld's partitioning. The spins of Cr are given the atoms' own moments, by Hirshfeld's partitioning, since the DFT code's figure for the moment that turns with each is much smaller, or of the other sign. The magnons depend on that choice, and are rough.", "All of one atom's couplings add up to: Cr +122 meV. In such a sum each counts as positive where it favours this order. The model fades them out between 12 and 24 Å, and each sum is of the faded ones, though the chief couplings are given whole. In the model, parallel spins lie 0.55 meV per spin above this order, with the structure held.", "In the model this order is stable against every small turn, so no spiral, canting or other order lies lower.", "The magnons are from linear spin-wave theory without anisotropy, and a softer mode lies below the long waves, so no speed is given for them. The higher magnons would be broadened by the electrons' spin flips.", "The response is on a k-mesh of 648 points, with a smearing of 0.1 eV.", "A metal's distant couplings converge slowly. In our test on 142 metals of up to 16 atoms, by the force theorem, a k-mesh 1.5 times as fine, with the couplings faded out by 36 Å, changed the mean-field temperature by a median 1%. It changed those stiffnesses and magnon speeds that we would give as values by a median 3%, and one in ten by over 14%, and it reversed the order's stability against small turns in 9 of the metals."]}, "run_times": {"this_property": ["r²SCAN single point (8 atoms, 98 k-points, spin-polarised, light settings): 27 s on 4 vCPUs (Intel Xeon).", "r²SCAN single point with exchange couplings (8 atoms, 648 k-points, spin-polarised): 27 min on 16 vCPUs (Intel Xeon).", "UppASD, classical Heisenberg Monte Carlo temperature scan with the model's ground state and spin waves (2 spins and 782 couplings per cell, supercells of some thousands of spins): 9.8 min on 2 vCPUs (AMD EPYC).", "Together these used 7.5 vCPU-hours."]}}